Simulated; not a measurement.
{"formula": "WTe2", "space_group": "Pmn2_1", "property": "relaxed structure and ground state", "method": {"name": "vdW-DF3-opt2", "program": "VASP 6.6.1", "in_general": "The crystal is relaxed with density functional theory in VASP, a plane-wave PAW code, using vdW-DF3-opt2, a nonlocal van der Waals functional, with spin. DFT starts from a learned potential's guess (PET-MAD or PET-OMat) where that lies near the starting structure, and from the starting structure too where the guess goes far. A few collinear magnetic orders are tried wherever a moment survives, and the relaxation keeps the starting symmetry unless such an order lowers it. All this is at 0 K, for perfectly ordered crystals, without zero-point energy, spin–orbit coupling or a Hubbard U. VASP gives the energies, forces and stresses, and our own optimiser moves the atoms and the cell, with the stress corrected for the finite cutoff."}, "structure": {"cell": {"a": 3.497, "b": 6.281, "c": 14.126}, "sites": [["W", "2a", 0, 0.0468, 0], ["W", "2a", 0, 0.5991, 0.4844], ["Te", "2a", 0, 0.2026, 0.3888], ["Te", "2a", 0, 0.3034, 0.8434], ["Te", "2a", 0, 0.6502, 0.0954], ["Te", "2a", 0, 0.8539, 0.641]], "relaxed_in": "vdW-DF3-opt2", "starting_structure": "a calculated one from the Materials Project", "before_relaxation": {"space_group": "Pmn2_1", "cell": {"a": 3.519, "b": 6.302, "c": 15.006}, "sites": [["W", "2a", 0, 0.044, 0], ["W", "2a", 0, 0.6004, 0.4856], ["Te", "2a", 0, 0.2042, 0.3955], ["Te", "2a", 0, 0.3027, 0.8545], ["Te", "2a", 0, 0.648, 0.0901], ["Te", "2a", 0, 0.8577, 0.6312]]}}, "values": {"volume_Å3_per_atom": 25.86, "density_g_per_cm3": 9.4, "formation_energy_eV_per_atom": -0.078, "band_gap_eV": 0.0, "magnetic_order": "none"}, "notes_on_the_results": {"notes": ["Relaxed WTe₂: space group Pmn2_1, 12 atoms in the primitive cell, 25.86 Å³ per atom, 9.40 g/cm³", "Neighbours: W1 has 6 Te at 2.72 to 2.83 Å and 4 W (2 at 2.84 and 2 at 3.50 Å) [WTe₆ octahedron, angles 76 to 117°]. W2 has 6 Te at 2.72 to 2.83 Å and 4 W (2 at 2.84 and 2 at 3.50 Å) [WTe₆ octahedron, angles 77 to 117°]. Te1 has 3 W (2 at 2.82 and 1 at 2.83 Å). Te2 has 3 W (2 at 2.72 and 1 at 2.74 Å). Te3 has 3 W (2 at 2.82 and 1 at 2.83 Å). Te4 has 3 W (2 at 2.72 and 1 at 2.73 Å).", "The strongest bonds, judged by their lengths, form layers, and the shortest contact between those is Te–Te at 3.93 Å.", "Formation energy: −0.078 eV per atom, from bcc W (space group Im-3m) and trigonal Te (space group P3_121).", "Magnetism: no moments. No lower state came from starting with parallel spins.", "Band gap (vdW-DF3-opt2): none, as the valence and conduction bands overlap, by at least 0.20 eV. The density of states at the Fermi level, averaged over about 0.1 eV, is 0.20 per eV per atom."]}, "run_times": {"this_calculation": ["VASP, vdW-DF3-opt2 single point, 3 runs (12 atoms, light settings): from 58 s (16 k-points, spin-polarised) to 2.0 min (84 k-points, spin-polarised) on 16 vCPUs, summing to 4.2 min.", "The learned potential PET-OMat, finite-difference Hessian to precondition DFT's relaxation, 3 runs (12 atoms): 10 to 16 s each on 4 vCPUs (AMD EPYC), summing to 37 s.", "VASP, vdW-DF3-opt2 relaxation, 3 runs (12 atoms): from 4.0 min (160 k-points, 3 steps) to 8.7 min (56 k-points, 8 steps) on 16 vCPUs, summing to 20 min.", "VASP, vdW-DF3-opt2 single point with band energies (12 atoms, 160 k-points, bands at 418 k-points): 7.3 min on 16 vCPUs (AMD EPYC).", "Together these used 8.4 vCPU-hours."]}}